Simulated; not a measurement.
{"formula": "GaGeTe", "space_group": "R-3m", "property": "vacancy", "of": {"defect": "Ge vacancy", "charge": 0}, "method": {"name": "r²SCAN+rVV10 supercell, relaxed in a fixed cell", "program": "dft", "known_error": "In 25 pure metals the vacancy's energy was 0.3 eV from the measured one on average and up to 1.1 eV off, and five vacancies other than O's in compounds with a gap were 0.2 to 1.1 eV too low; no alloy or metallic compound was checked, and of magnetic compounds only two oxides, whose O vacancies were 0.3 and 0.9 eV too high."}, "notes": ["It is in a supercell of 60 atoms that repeats every 10.7 Å.", "In the compound the chemical potential of Ge is at most its element's, and wherever it is lower, the vacancy costs less by as much.", "This functional tends to spread holes that may really be localised, with a distortion and a deep level, and no starting structure was made to localise a single one.", "Only the neutral defect was calculated, though in a crystal with a gap a charged one may cost less.", "The values leave out spin–orbit coupling.", "The remaining notes are on the crystal's structure and ground state.", "Without spin–orbit coupling, a narrow gap in r²SCAN+rVV10 of a compound of Sb, Te, Hg or Tl can be too wide as well as too narrow."], "structure": {"cell": {"a": 4.05, "c": 35.078}, "sites": [["Ga", "6c", 0, 0, 0.2472], ["Ge", "6c", 0, 0, 0.178], ["Te", "6c", 0, 0, 0.3835]], "relaxed_in": "r²SCAN+rVV10", "starting_structure": "a calculated one from the Materials Project"}, "values": {"formation_energy_with_its_atom_put_in_its_element_eV": 1.28, "the_same_with_no_atom_moved_eV": 3.66, "element_as": "Ge (space group Fd-3m)", "change_of_net_moment_muB": 0.0}, "ground_state": {"method": "r²SCAN+rVV10", "program": "dft", "energy_above_hull_meV_per_atom": 0, "magnetic_order": "none"}, "notes_on_the_results": {"notes": ["Relaxing moves the nearest atoms: 1 Ga by 2.12 Å inwards; 3 Ge by between 0.22 Å inwards and 0.03 Å outwards. The distances that shorten by 0.4 Å or more, to under 3.6 Å, are 3 Ga–Ge from 3.98 to 2.48 Å and 1 Te–Te from 4.05 to 3.60 Å. One further Te atom moves by 1.1 Å.", "The crystal's gap in r²SCAN+rVV10 is 0.53 eV, and the vacancy leaves 2.0 holes in the valence band or near it. Its filled levels lie in the valence band or near it, so any electrons that it frees lie that low, which doesn't rule out a deep donor. Electrons or holes crowd the band of so small a cell, and an estimate of that, 0.80 eV, has been taken off the energy. Even so, the vacancy's energy can lie 0.5 eV from a lone one's.", "A learned potential (PET-OMat) gave DFT its first guess, and found no other low minimum by pushing the atoms around this vacancy. From the undistorted crystal, DFT reached the same energy."]}, "run_times": {"this_property": ["The learned potential PET-OMat, relaxations of a supercell with a vacancy (59 atoms, 1 defect position): 42 s on 16 vCPUs (AMD EPYC).", "r²SCAN+rVV10 relaxation in a fixed cell, 3 runs (8 k-points): from 92 s (59 atoms, 9 steps) to 2.3 min (59 atoms, 13 steps) on 16 vCPUs (AMD EPYC), summing to 5.3 min.", "r²SCAN+rVV10 single point, 6 runs (59 atoms): from 33 s (8 k-points) to 2.1 min (8 k-points, spin-polarised) on 16 vCPUs (AMD EPYC), summing to 9.4 min.", "r²SCAN+rVV10 single point, 2 runs (6 atoms): 9 s (80 k-points) and 21 s (360 k-points) on 4 vCPUs (AMD EPYC).", "Together these used 4.2 vCPU-hours.", "Its runs, timed or not, include those on the perfect crystal, but not any shared ones behind its element's energy."]}}